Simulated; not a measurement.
{"formula": "ZnNiP4O12", "space_group": "C2/c", "property": "surface energy and band edges", "of": {"face": "(1 1 -1)", "terminations": ["half a plane of O, with Zn (out of ZnO) at 0.54 Å, O at 0.82 Å, PO at 1.12 Å, O at 1.21 Å, O at 1.98 Å, O at 2.19 Å, PO at 2.33 Å, P (out of PO) at 2.43 Å and O at 2.57 Å beneath it as cut", "O (out of PO), with P at 1.46 Å, O at 1.76 Å, O (out of ZnO) at 1.96 Å, half a plane of O at 2.35 Å and 2 O at 2.87 Å beneath it as cut"]}, "method": {"name": "r²SCAN+U (U = 2.4 eV on Ni) on a slab, with HSE06 for the band edges that are marked so", "program": "dft", "known_error": "Magnets with a gap are untested, and on ten faces of other crystals ionisation energies were on average 0.8 eV too low in r²SCAN and 0.4 eV off in HSE06, and up to 1.7 and 1.1 too low. No slab in those tests had a U."}, "notes": ["The slab was started in the crystal's magnetic order, and no other was tried at the face.", "The band edges are the crystal's own, and leave out the face's states in the gap, which either side may hold.", "The moments are sizes, for each element's outermost atoms, however deep those lie. Each is within a sphere whose radius is about 0.4 of its atom's shortest bond, so a change in that bond at the face changes the value by that alone.", "The cut isn't flat, but goes round some atoms.", "The cut breaks 7.3 Zn–O (2.00 to 2.17 Å) and 4.4 Ni–O (2.01 to 2.08 Å) bonds per nm², for the two new faces together.", "The slab's two sides differ, so its energy and stress are their means, and any pair of numbers is in the order of the terminations.", "With a U, the d or f electrons at a face may have several states, and no other was sought.", "The slab is bare and stoichiometric. A learned potential (PET-OMat) chose its cut and starting positions, from which r²SCAN+U relaxed it, with its middle held. A reconstruction may have been missed.", "The remaining notes are on the crystal's structure and ground state.", "In our tests on oxides of divalent Mn or Ni, the gap in r²SCAN with a U was mostly too narrow, by up to 1.8 eV.", "r²SCAN+U can choose the wrong magnetic order, or give one to a crystal that really has none."], "values": {"mean_surface_energy_J_per_m2": 0.68, "ionisation_energy_eV": [9.43, 9.66], "electron_affinity_eV": [4.52, 4.75], "ionisation_energy_hse06_eV": [10.16, 10.36], "electron_affinity_hse06_eV": [4.01, 4.22], "filled_surface_states_above_valence_top_eV": 1.25, "empty_surface_states_below_conduction_bottom_eV": 1.02, "mean_tensile_surface_stress_averaged_over_directions_N_per_m": 0.9, "outer_atoms_move_out_from_slab_middle_A": [{"O": -0.06}, {"O": 0.14}], "moment_within_spheres_of_topmost_atoms_μB": [{"Ni": 1.74}, {"Ni": 1.69}], "their_moment_within_spheres_in_the_crystal_μB": [{"Ni": 1.74}, {"Ni": 1.74}]}, "structure": {"cell": {"a": 11.695, "b": 8.265, "c": 9.898, "beta": 118.53}, "sites": [["Zn", "4e", 0, 0.5514, 0.25], ["Ni", "4c", 0.25, 0.25, 0], ["P", "8f", 0.01, 0.2374, 0.4777], ["P", "8f", 0.1966, 0.0071, 0.6981], ["O", "8f", 0.034, 0.3808, 0.4074], ["O", "8f", 0.0498, 0.2563, 0.9174], ["O", "8f", 0.0749, 0.1093, 0.1536], ["O", "8f", 0.1447, 0.1433, 0.5677], ["O", "8f", 0.2019, 0.4148, 0.8232], ["O", "8f", 0.2344, 0.0749, 0.8508]], "relaxed_in": "r²SCAN+U (U = 2.4 eV on Ni)", "starting_structure": "a calculated one from the Materials Project", "slab": {"atoms": 108, "thickness_A": 18.4, "surface_cell": {"a": 7.16, "b": 9.69, "gamma": 98.7}}}, "ground_state": {"method": "r²SCAN+U", "program": "dft", "energy_above_hull_meV_per_atom": 2, "magnetic_order": "antiferromagnetic"}, "run_times": {"this_property": ["The learned potential PET-OMat, first guess at the structure, which DFT may not use (36 atoms): 15 s on 4 vCPUs (AMD EPYC).", "The learned potential PET-OMat, screening and relaxations of candidate slabs, 5 runs: from 1.9 min (at most 96 atoms, 1 face) to 17 min (at most 200 atoms, 10 faces) on 16 vCPUs (AMD EPYC), summing to 36 min.", "r²SCAN+U single point, 21 runs (spin-polarised): from 17 s (36 atoms, 36 k-points) to 3.4 min (108 atoms, 9 k-points, cell with vacuum) on 16 vCPUs (AMD EPYC), summing to 32 min.", "r²SCAN+U single point (108 atoms, 48 k-points, spin-polarised, cell with vacuum): 7.2 min on 32 vCPUs (AMD EPYC).", "r²SCAN+U relaxation in a fixed cell, 8 runs (spin-polarised, cell with vacuum): from 65 s (72 atoms, 4 k-points, 7 steps) to 4.5 min (108 atoms, 9 k-points, 10 steps) on 16 vCPUs (AMD EPYC), summing to 17 min.", "r²SCAN+U single point with band energies, 6 runs (spin-polarised): from 15 s (36 atoms, 16 k-points, bands at 1 k-point) to 5.4 min (108 atoms, 9 k-points, bands at 17 k-points, cell with vacuum) on 16 vCPUs (AMD EPYC), summing to 19 min.", "HSE06 single point with band energies (36 atoms, 16 k-points, bands at 1 k-point, spin-polarised): 71 s on 16 vCPUs (AMD EPYC).", "HSE06 single point, 4 runs (72 atoms, 4 k-points, spin-polarised, cell with vacuum): 2.7 to 4.6 min each on 16 vCPUs (AMD EPYC), summing to 15 min.", "Together these used 36 vCPU-hours.", "These runs were for 5 cuts of its faces together."]}}